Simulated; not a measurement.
{"formula": "Mg2RhGa3", "space_group": "P6_3/mmc", "property": "plasma frequency and Fermi velocity", "method": {"name": "r²SCAN", "program": "The DFT code and BoltzTraP2 26.3.1", "known_error": "In our tests on 28 metals, its plasma frequencies missed the measured ones by 13% in the median and were mostly too high, most of all in the magnets Fe and FeSn, at 1.7 and 2.6 times the measured."}, "notes": ["BoltzTraP2 interpolated the bands from 222 irreducible k-points. The sums over the Fermi surface are at 300 K, without spin–orbit coupling. The plasma frequency is Drude's, unscreened. All electrons are taken to have one mean free path λ, which isn't calculated. Correlations that make electrons heavier are left out."], "values": {"plasma_frequency_eV": 5.27, "rms_fermi_velocity_1e5_m_per_s": 7.07, "resistivity_times_mean_free_path_1e-16_ohm_m2": 13.5, "lowest_plasma_frequency_eV": 5.07, "highest_plasma_frequency_eV": 5.65, "resistivity_times_mean_free_path_along_best_axis_1e-16_ohm_m2": 11.9, "resistivity_times_mean_free_path_along_worst_axis_1e-16_ohm_m2": 14.5}, "structure": {"cell": {"a": 5.177, "c": 8.467}, "sites": [["Mg", "4f", "1/3", "2/3", 0.0536], ["Rh", "2a", 0, 0, 0], ["Ga", "6h", 0.8331, 0.6662, 0.25]], "relaxed_in": "r²SCAN", "starting_structure": "a calculated one from the Alexandria database"}, "ground_state": {"method": "r²SCAN", "program": "dft", "energy_above_hull_meV_per_atom": 8, "magnetic_order": "none"}, "notes_on_the_results": {"notes": ["The plasma frequency is 5.07 eV in the ab plane and 5.65 along c, with a root mean square of 5.27. On their own k-mesh, these sums have 0.35 states per eV and atom at the Fermi level.", "The resistivity times λ is 14.5 × 10⁻¹⁶ Ω m² in the ab plane and 11.9 along c, with a harmonic mean of 13.5."]}, "run_times": {"this_property": ["r²SCAN single point with band energies (12 atoms, 320 k-points, bands at 48 k-points): 19 s on 4 vCPUs (AMD EPYC).", "r²SCAN single point with band energies, 4 runs (12 atoms, 320 k-points): from 10 s (bands at 105 k-points) to 22 s (bands at 320 k-points) on 16 vCPUs (AMD EPYC), summing to 63 s.", "BoltzTraP2, band interpolation and Boltzmann transport, 3 runs (12 atoms, 5 bands): from 10 s (222 irreducible k-points) to 13 s (48 irreducible k-points) on 4 vCPUs (AMD EPYC), summing to 35 s.", "Together these used 20 vCPU-minutes."]}}